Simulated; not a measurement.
{"material": "amorphous Al₅₁Si₄₉ oxynitride with 22% N", "nominal_atomic_percent": {"Al": 19.83, "N": 13.45, "O": 47.67, "Si": 19.05}, "how_its_cells_were_made": "The learned potential PET-MAD-S 1.6 cooled 6 melts of about 100 atoms (starting temperature 3700 to 4400 K) at 81 to 98 K/ps, with its pressure corrected to DFT's, to 45% of their starting temperature, and then to 300 K in a few ps. VASP, in r²SCAN+rVV10 without spin, then relaxed each glass's atoms and volume at 0 K. Springs kept the hot anions from pairing. So fast a quench leaves more disorder than a real glass has, and the composition may really crystallise or unmix.", "cell": "Number 2 of 6. One cell's values scatter about the glass's.", "atoms_in_the_cell": {"Al": 20, "N": 14, "O": 47, "Si": 19}, "structure": {"method": "A learned potential's quench, last relaxed in r²SCAN+rVV10 by our DFT code.", "cubic_cell_side_angstrom": 10.573, "positions_angstrom": {"Al": [[8.87, 8.48, 2.7], [10.15, 6.64, 0.15], [7.89, 0.54, 10.31], [6.67, 8.35, 9.34], [2.43, 1.15, 6.35], [6.29, 2.91, 5.1], [4.53, 5.85, 8.92], [6.11, 9.36, 1.56], [9.51, 0.63, 2.35], [4.04, 0.6, 8.89], [3.11, 8.89, 5.14], [7.85, 5.55, 1.77], [8.18, 1.71, 7.83], [1.49, 10.03, 8.86], [3.21, 3.5, 8.02], [3.54, 8.29, 2.4], [3.34, 3.84, 4.86], [6.13, 8.41, 4.31], [7.79, 0.41, 4.87], [2.23, 6.28, 0.75]], "N": [[3.54, 0.04, 5.48], [8.64, 1.54, 1.06], [5.8, 4.57, 9.31], [0.16, 9.27, 7.91], [3.82, 6.01, 0.0], [3.51, 5.24, 7.59], [5.36, 2.79, 1.01], [7.24, 2.17, 9.49], [3.51, 7.85, 6.58], [5.92, 5.46, 1.96], [5.06, 10.11, 7.74], [9.0, 5.44, 5.63], [8.2, 4.59, 0.21], [4.86, 8.14, 1.2]], "O": [[7.05, 8.48, 2.77], [1.03, 7.69, 0.58], [4.46, 2.41, 8.85], [8.64, 4.69, 3.02], [2.58, 6.67, 2.5], [0.49, 5.55, 3.67], [7.54, 2.02, 4.36], [0.8, 5.26, 0.28], [9.32, 7.52, 4.03], [5.67, 1.71, 6.25], [7.87, 8.83, 8.27], [5.62, 0.28, 2.26], [6.57, 4.31, 6.06], [6.26, 10.01, 5.15], [10.08, 9.5, 1.74], [7.9, 5.56, 8.07], [2.99, 9.08, 8.98], [10.03, 3.06, 9.85], [4.46, 0.44, 10.55], [8.67, 3.17, 7.16], [5.2, 7.58, 8.61], [3.3, 1.5, 2.14], [10.02, 6.88, 9.04], [9.34, 7.86, 6.58], [1.26, 2.94, 1.16], [8.93, 7.02, 1.4], [7.0, 7.36, 5.35], [1.14, 6.63, 7.03], [10.19, 3.33, 4.67], [2.4, 0.86, 8.12], [6.74, 6.77, 10.31], [2.71, 5.58, 5.05], [2.05, 2.97, 3.87], [8.98, 0.45, 8.89], [0.86, 1.27, 5.68], [4.94, 3.55, 3.93], [0.35, 1.32, 3.05], [2.24, 9.39, 2.14], [3.36, 4.17, 2.14], [1.72, 7.96, 4.52], [1.1, 10.36, 10.5], [8.48, 0.29, 6.58], [7.03, 9.6, 0.06], [1.94, 3.49, 9.19], [4.38, 8.36, 3.95], [8.69, 10.23, 3.58], [3.04, 2.88, 6.33]], "Si": [[8.01, 4.58, 6.74], [9.08, 9.76, 7.75], [7.27, 5.3, 9.54], [2.72, 6.36, 6.69], [0.87, 3.65, 10.32], [5.03, 4.04, 2.2], [9.68, 4.79, 4.22], [10.54, 7.57, 7.67], [8.58, 7.07, 5.37], [2.42, 2.82, 2.23], [1.03, 9.3, 1.1], [4.7, 1.22, 1.36], [1.75, 6.49, 3.92], [5.11, 0.19, 6.13], [0.6, 2.13, 4.38], [5.2, 6.56, 0.84], [5.71, 2.99, 9.83], [8.58, 2.92, 0.06], [4.14, 8.66, 7.91]]}}, "density": {"method": "The volume that VASP's r²SCAN+rVV10 gave after the learned potential's quench.", "known_error": "It was 4% from the measured density (root mean square) in 45 oxide glasses and dense films.", "g_per_cm3": 2.84}, "thermal_conductivity": {"method": "Calculated by the harmonic theory of Allen and Feldman, in r²SCAN+rVV10 without spin, by our plane-wave PAW DFT code. That relaxed the cell's atoms again at its volume, to 0.003 eV/Å, and found its force constants by perturbation theory, at 500 eV and Γ. They were interpolated to 4×4×4 wavevectors, with the long-ranged forces of the Born charges. A mode's diffusivity sums its couplings to the others by the heat flux, and we gave that sum's delta function a Gaussian's standard deviation of 1.6 meV, which is four spacings of the lower half of the modes. The modes have Bose–Einstein statistics, and the structure is frozen at every temperature. Anharmonicity, the long free paths of sound waves, any electrons' heat and a film's interfaces are left out.", "known_error": "It usually reads low, and it failed its check on films. For about 55 bulk oxide glasses at room temperature, it gave a median 0.8 of the measured value, and 0.65 to 1.1 for eight in ten. About a quarter of those were measured as diffusivities, which we multiplied by our own heat capacities. For 19 oxide and nitride films the median was 0.8 too, but that range was 0.5 to 1.6, and it predicted the changes between one laboratory's films no better than assuming none. In–Zn and In–Ga–Zn oxides read 0.45 to 0.75, and no oxide of Hf or Zr could be checked. Other temperatures are nearly unchecked, and the cold values can be much lower still, as Si₃N₄'s was at 100 K.", "at_300_k_w_per_m_k": 1.19, "along_x_y_and_z_at_300_k_w_per_m_k": [1.13, 1.24, 1.19], "by_temperature_w_per_m_k": {"100 K": 0.486, "150 K": 0.746, "200 K": 0.939, "250 K": 1.08, "300 K": 1.19, "400 K": 1.33, "500 K": 1.41, "600 K": 1.47}}, "dielectric_response": {"method": "Perturbation theory in r²SCAN+rVV10 by our DFT code, on a shifted 2×2×2 mesh, with the ions' part from the harmonic modes at Γ. One soft mode can dominate that part in a cell.", "known_error": "These weren't themselves checked against measurements. In 356 oxide cells both constants were a median 2% above those of a method in VASP, whose static constant erred by about 25% against measured oxides. That one was 1.6 to 1.8 times too high for five of nine films with much La or Zr, and only 0.4 to 0.6 of the four highest measured constants, those of Nb₂O₅, SrTa₂O₆, LaLuO₃ and a bismuth borate.", "electronic_dielectric_constant": 2.88, "static_dielectric_constant": 7.47, "mean_born_charges_e": {"Al": 2.73, "N": -2.12, "O": -1.81, "Si": 3.17}}, "run_times": ["r²SCAN+rVV10 relaxation, perturbation theory with a field and Allen–Feldman sums in our DFT code (100 atoms): 356 s on 16 vCPUs (AMD EPYC)."]}